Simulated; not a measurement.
{"formula": "BaCu2GeS4", "space_group": "P3_121", "property": "an insulator's quasiparticle gap, as photoemission measures it", "method": {"name": "G₀W₀, starting from the crystal as relaxed in r²SCAN", "program": "dft", "settings": {"start": "HSE06"}, "as_run": ["G₀W₀ from HSE06, by the DFT code, on the structure that r²SCAN relaxed in the DFT code, with the screening's full dependence on frequency and without spin–orbit coupling or phonons."], "by_quantity": ["band gap, least direct gap: G₀W₀ from HSE06"], "in_general": "One step of many-body perturbation theory corrects a starting functional's band edges for screened exchange and correlation. Excitons, phonons and spin–orbit coupling, which usually lower absorption edges, are left out. Started from r²SCAN it averaged 0.1 eV above 24 simple solids' measured gaps, and started from HSE06 0.3, scattering by 0.2. Those tests extrapolated the basis, where this calculation takes the DFT code's correction for it, and their errors needn't hold where compact d or f levels form a band edge. The DFT code calculates the quasiparticle levels. Our own scripts extrapolate them in k-points, apply the DFT code's correction for the incomplete basis, interpolate the corrections onto the crystal's denser bands, and for heavy atoms may estimate spin–orbit coupling from its effect in r²SCAN."}, "notes": ["G₀W₀ from HSE06, by the DFT code, on the structure that r²SCAN relaxed in the DFT code, with the screening's full dependence on frequency and without spin–orbit coupling or phonons."], "caution": "Some of these results are doubtful; see the notes after them.", "structure": {"cell": {"a": 6.229, "c": 15.446}, "sites": [["Ba", "3a", 0.4318, 0, "1/3"], ["Cu", "6c", 0.0684, 0.4218, 0.4221], ["Ge", "3b", 0.2886, 0, "5/6"], ["S", "6c", 0.0461, 0.5306, 0.0528], ["S", "6c", 0.0944, 0.7632, 0.498]], "relaxed_in": "r²SCAN", "starting_structure": "a measured one from the Crystallography Open Database"}, "values": {"band_gap_by_G₀W₀_from_HSE06_in_eV": 2.81, "least_direct_gap_by_G₀W₀_from_HSE06_in_eV": 2.81, "excess_of_the_least_direct_gap_over_the_band_gap_by_G₀W₀_from_HSE06_in_eV": 0}, "notes_on_the_results": {"notes": ["Band gap by G₀W₀: 2.81 eV, direct, at Γ.", "In HSE06, G₀W₀'s two edge states lie 2.40 eV apart. With bare exact exchange in place of HSE06's exchange and correlation they would lie 10.1 eV apart, so screening takes back 7.3 eV. The quasiparticles' weights Z are 0.76 at the top and 0.81 at the bottom.", "Convergence: 9 k-points, with the screening and the empty bands cut off at 100 eV, give an unconverged 2.45 eV between the final edge states. Extrapolating the mesh, from 4 and 9 points, changes that by 0.00 eV. The DFT code's own correction for the incomplete basis, taken from two further runs on that finer mesh, one without it and one with it and with the program's own choice of bands and screening cutoff, changes those states' separation by +0.36 eV. The numerical error is about ±0.25 eV, mostly from the basis. That error's share from the basis isn't measured for this crystal, but is taken as 40% of the correction, and at least 0.25 eV.", "The compact d levels of Cu converge very slowly with the basis in GW, so where they form a band edge, the gap rests on the DFT code's correction for that basis, and may be off by a few tenths of an eV. Spin–orbit coupling narrows r²SCAN's gap by 0.02 eV."], "on_the_method": {"caveats": ["The compact d levels of Cu converge very slowly with the basis in GW, so where they form a band edge, the gap rests on the DFT code's correction for that basis, and may be off by a few tenths of an eV.", "The numerical error is about ±0.25 eV, mostly from the basis. That error's share from the basis isn't measured for this crystal, but is taken as 40% of the correction, and at least 0.25 eV.", "It was published in P3₁, but has P3₁21 within 0.1 Å."], "uncertainty_of_the_calculation": {"band gap": "0.25 eV"}}}, "run_times": {"this_calculation": ["G₀W₀@HSE06 quasiparticle energies with their ground state (24 atoms, 4 k-points, 1,308 bands, 100 eV screening cutoff): 2.6 min on 4 vCPUs (AMD EPYC).", "G₀W₀@HSE06 quasiparticle energies with their ground state (24 atoms, 9 k-points, 1,308 bands, 100 eV screening cutoff): 82 s on 16 vCPUs (AMD EPYC).", "G₀W₀@HSE06 quasiparticle energies without the basis correction, with their ground state (24 atoms, 9 k-points, 1,308 bands, 100 eV screening cutoff): 81 s on 16 vCPUs (Intel Xeon).", "G₀W₀@HSE06 quasiparticle energies with the basis correction, with their ground state (24 atoms, 9 k-points, 780 bands, 101 eV screening cutoff): 84 s on 16 vCPUs (Intel Xeon).", "r²SCAN single point with band energies, 2 runs (24 atoms, 36 k-points, bands at 2 k-points): 26 to 28 s each on 4 vCPUs (AMD EPYC).", "r²SCAN+SOC single point with band energies (24 atoms, 36 k-points, with a search for the band edges over many further k-points): 54 s on 16 vCPUs (AMD EPYC).", "Together these used 94 vCPU-minutes."]}}